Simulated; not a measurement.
{"formula": "BaMnO3", "space_group": "P6_3/mmc", "property": "Bader charges", "method": {"name": "r²SCAN+U (U = 1.7 eV on Mn), with Bader's analysis of the density", "program": "our DFT code", "known_error": "In our tests on over 100 crystals, our DFT code's and VASP's mean charges of an element differed by 0.01 e in the median, and by about 0.3 e at most, in perchlorates, where our DFT code's match a calculation with all the electrons."}, "notes": ["A Bader charge is not an oxidation state: in a salt it's usually smaller, and in an alloy it also counts how the atoms share the space.", "Our own script averages the atoms' charges, and gives any maximum of the density on a bond between two like atoms of a non-metal or metalloid to those atoms.", "The remaining notes are on the crystal's structure and ground state.", "In our tests on oxides, the gap in r²SCAN with a U missed measured ones by 0.5 eV on average, and was about as often too wide as too narrow.", "r²SCAN+U can choose the wrong magnetic order, or give one to a crystal that really has none."], "values": {"mean_charges_e": {"Ba": 1.65, "Mn": 1.9, "O": -1.18}, "mean_basin_volumes_Å3": {"Ba": 23.0, "Mn": 6.5, "O": 13.0}}, "structure": {"cell": {"a": 5.715, "c": 4.842}, "sites": [["Ba", "2c", "1/3", "2/3", 0.25], ["Mn", "2a", 0, 0, 0], ["O", "6h", 0.8517, 0.7034, 0.25]], "relaxed_in": "r²SCAN+U (U = 1.7 eV on Mn)", "starting_structure": "a measured one from the Crystallography Open Database"}, "ground_state": {"method": "r²SCAN+U", "program": "our DFT code", "energy_above_hull_meV_per_atom": 0, "magnetic_order": "antiferromagnetic"}, "run_times": {"this_property": ["Our DFT code, r²SCAN+U single point with Bader charges (20 atoms, 144 k-points, spin-polarised): 75 s on 16 vCPUs (Intel Xeon)."]}}